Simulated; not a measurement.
{"formula": "ZrF4", "space_group": "P2_1/c", "property": "point defect", "of": {"defect": "interstitial H"}, "method": {"name": "r²SCAN supercell at one k-point, searched from several starting structures in PBEsol, corrected for its size, and set against HSE06's band edges", "program": "VASP 6.6.1, with our DFT code for the band edges and the permittivity, and pydefect 0.10.1 for the correction", "known_error": "This sort of defect wasn't checked systematically, but donors' levels deeper than 0.1 eV were 0.4 eV from measured ones on average, and anion vacancies' 0.6 eV; formation energies were 0.5 eV off for Schottky and Frenkel pairs, nearly all in halides, and a like calculation of neutral oxygen vacancies was 0.8 eV off."}, "notes": ["Charges from +1 to −1 were calculated, in a supercell of 80 atoms whose images lie 10.1 Å apart. There, at one mean-value k-point, away from Γ, VASP relaxed twelve defect structures with PBEsol, and then, with r²SCAN, the best at each charge that the defect held. A relaxation stops, often at its first step in the second functional, once it is predicted to gain under 4 meV more in the first or 8 meV in the second, and that gain is counted. One that runs out of steps may have up to 50 meV left. The size correction (after Kumagai and Oba) uses a static permittivity of 8.7 to 12.4 by axis.", "The remaining notes are on the crystal's structure and ground state.", "The measured crystal that matches it was made under high pressure, and may be only metastable at normal pressure.", "The gap of a halide in r²SCAN is typically 25 to 35% too narrow, by our tests."], "caution": "Some of these results are doubtful; see the notes after them.", "values": {"host_band_gap_eV": 7.84, "stable_charges": [1, 0, -1], "transition_levels": [{"charges": "+1/0", "above_valence_band_eV": 6.39, "below_conduction_band_eV": 1.46, "kind": "electron localised at the defect"}, {"charges": "0/-1", "above_valence_band_eV": 6.53, "below_conduction_band_eV": 1.32}], "formation_energy_with_fermi_level_at_valence_band_top_eV": {"+1": -3.91, "0": 2.48, "-1": 9.01}, "formation_energy_with_fermi_level_in_mid_gap_eV": 0.01, "growth_for_these_energies": {"favours_the_defect": "most", "chemical_potentials_from_elements_at_0_K_eV": {"H": -0.71}, "in_equilibrium_with": ["H₂ gas at 1000 K and 1 bar"]}, "unpaired_electrons": {"+1": 0, "0": 1, "-1": 0}, "capture_of_a_carrier": {"charge_before": 0, "captures": "hole", "zero_phonon_line_eV": 6.39, "relaxation_energy_eV": 1.28, "mean_phonon_energy_meV": 83, "huang_rhys_factor": 15.4, "classical_barrier_to_nonradiative_capture_eV": 5.09, "emission_peak_if_radiative_eV": 5.11, "emission_width_at_300_K_eV": 0.8}}, "structure": {"cell": {"a": 5.589, "b": 5.602, "c": 7.98, "beta": 105.91}, "sites": [["Zr", "4e", 0.2117, 0.1666, 0.1698], ["F", "4e", 0.0053, 0.0399, 0.7086], ["F", "4e", 0.1414, 0.6578, 0.5213], ["F", "4e", 0.3131, 0.2405, 0.4522], ["F", "4e", 0.4827, 0.0423, 0.7348]], "relaxed_in": "r²SCAN", "starting_structure": "a measured one from the Crystallography Open Database"}, "ground_state": {"method": "r²SCAN", "program": "our DFT code", "energy_above_hull_meV_per_atom": 0, "magnetic_order": "none"}, "notes_on_the_results": {"notes": ["Aligned by the mean electrostatic potential, HSE06's valence-band top lies 1.06 eV below r²SCAN's, and its conduction-band bottom 0.49 eV above r²SCAN's, whose gap is 6.29 eV with the supercell's settings. Unless it is said below, a deep level stays put while those edges move, so its depth changes by that edge's shift.", "At the level (+1/0) the electron is localised on a single Zr (one with 8 F neighbours). Its energy is taken from the orbital that it fills, in the distorted cell with that orbital empty, since r²SCAN would spread it out, and moves with the conduction-band bottom from r²SCAN to HSE06.", "At a charge of +1, it has 1 F at 1.06 Å. At a charge of −1, it has 2 Zr at 1.91 to 2.06 Å and 4 F at 2.04 to 2.28 Å, and one F atom has moved 0.9 Å away from it. At a charge of 0 the defect has the localised electron. 88% of its orbital is on one Zr. The Zr's 8 bonds to F, of 2.04 to 2.19 Å, lengthen by between 0.03 and 0.12 Å.", "At a charge of 0 the defect can capture a hole from the valence-band top, which frees 6.39 eV. The atoms then move, by 1.6 amu^½ Å in mass-weighted distance, and give 1.28 eV to phonons, so the emission peaks at 5.11 eV. Of that relaxation, 0.46 eV is the correction for the cell's size, mostly for the ions' polarisation beyond it. The motion and its forces are only those within the cell. By the forces that set off that motion, the phonons' mean energy is 83 meV, and so the Huang–Rhys factor is 15. That makes the band 0.77 eV wide at half its height in the cold, and 0.80 eV at 300 K. The two states' parabolas cross 5.1 eV up, which is the classical barrier to capture without light. Any error in HSE06's gap passes into these energies. Stiff modes rule the phonons' mean energy, so the Huang–Rhys factor is a lower bound. The hole is taken from its band's edge, though by this method it first traps itself in this crystal, by 2.01 eV, which would lower the zero-phonon line by as much. In our tests in GaN, this method's emission peaks were 0.15 to 0.9 eV too low.", "By this method an electron also traps itself in the perfect crystal, by 0.88 eV, so no more than the rest of its depth binds it to the defect.", "H₂ is taken as no richer than at 1000 K and 1 bar, and all else is at 0 K. Steam and hydrogen's other gaseous compounds are counted only as solids at 0 K, so in a crystal that hydrogen reduces easily the true formation energy is higher. With the Fermi level less than 3.91 eV above the valence-band top its energy is below zero, so it would form until it had pushed the Fermi level back.", "The charge 0 is stable by only 0.07 eV, which is within this method's error, so it may not be stable at all. Only its likeliest places were calculated, so a lower one may have been missed. Only the nearest neighbours are listed, so longer bonds may be left out. HSE06 often makes so wide a gap too narrow, by a few tenths of an eV or, in the widest, by over 2 eV, so levels may lie further from one edge or both than is given, and one just inside the true gap may be missed. The edges' error also passes into the formation energies of charged states, and of those with a shallow or localised carrier."]}, "run_times": {"this_property": ["Our DFT code, r²SCAN single point (20 atoms, 40 k-points): 8 s on 4 vCPUs (AMD EPYC).", "Our DFT code, HSE06 single point with band energies (20 atoms, 24 k-points, bands at 4 k-points): 82 s on 16 vCPUs (AMD EPYC).", "Our DFT code, r²SCAN single point with band energies (20 atoms, 90 k-points, bands at 4 k-points): 16 s on 4 vCPUs (AMD EPYC).", "Our DFT code, r²SCAN DFPT Γ-point phonons, permittivity and Born charges with their ground state (20 atoms, 40 k-points, further k-points of its own for the field's response): 41 s on 16 vCPUs (AMD EPYC).", "pydefect, finite-size charge corrections, 20 runs: 2 to 4 s each on 4 vCPUs (AMD EPYC), summing to 49 s.", "Its runs, timed or not, include those on the perfect crystal, and any on an element, but not those behind its hull of competing phases."]}}